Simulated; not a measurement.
{"formula": "MgSn(BO3)2", "space_group": "R-3", "property": "point defect", "of": {"defect": "interstitial H"}, "method": {"name": "HSE06 supercell at one k-point, with the atoms held where r²SCAN left them after a search in PBEsol, and corrected for its size", "program": "VASP 6.6.1, with our DFT code for the band gap and the permittivities, and pydefect 0.10.1 for the correction", "known_error": "Hydrogen's levels were 0.09 eV from measured ones on average in eight semiconductors, though in wide gaps it came out deep where a shallow state is also seen."}, "notes": ["Charges from +1 to −1 were calculated, in a supercell of 110 atoms whose images lie 10.3 Å apart. There, at one mean-value k-point, away from Γ, VASP relaxed ten defect structures with PBEsol, and then, with r²SCAN, the best at each charge that the defect held. A relaxation stops, often at its first step in the second functional, once it is predicted to gain under 4 meV more in the first or 8 meV in the second, and that gain is counted. One that runs out of steps may have up to 50 meV left. The size correction (after Kumagai and Oba) uses a static permittivity of 7.4 to 8.4 by axis.", "VASP then ran HSE06 on three of the defect's structures and on the perfect cell, with the atoms held. Those are the states that were stable in r²SCAN or might become so, and the hybrid hasn't tested any other charge. The valence-band top is the perfect cell's highest level, moved by r²SCAN's step from its k-point to the true top, and the gap of 5.8 eV is HSE06's by our DFT code. These values leave out spin–orbit coupling, which hardly changes the ground state's gap.", "Only its likeliest places were calculated, so a lower one may have been missed. Only the nearest neighbours are listed, so longer bonds may be left out.", "The remaining notes are on the crystal's structure and ground state.", "The gap in r²SCAN is typically 20 to 30% too narrow, by our tests."], "caution": "Some of these results are doubtful; see the notes after them.", "values": {"host_band_gap_eV": 5.84, "stable_charges": [1, -1], "transition_levels": [{"charges": "+1/-1", "above_valence_band_eV": 4.51, "below_conduction_band_eV": 1.33}]}, "structure": {"cell": {"a": 4.715, "c": 14.937}, "sites": [["Mg", "3a", 0, 0, 0], ["Sn", "3b", 0, 0, 0.5], ["B", "6c", 0, 0, 0.248], ["O", "18f", 0.0024, 0.2932, 0.2485]], "relaxed_in": "r²SCAN", "starting_structure": "a calculated one from the Materials Project"}, "ground_state": {"method": "r²SCAN", "program": "our DFT code", "energy_above_hull_meV_per_atom": 0, "magnetic_order": "none"}, "notes_on_the_results": {"notes": ["As the Fermi level rises through the gap, the defect's charge goes from +1 to −1. (+1/−1) lies 4.51 eV above the valence-band top and 1.33 eV below the conduction-band bottom. It takes more than one electron at once (negative U), and there the charge 0 lies 0.37 eV higher.", "Counting from the valence-band top, the study from r²SCAN's energies, in the same gap, has (+1/−1) at 4.47 eV.", "At a charge of +1, it has 1 O at 1.06 Å. At a charge of −1, it has 1 B at 1.18 Å.", "HSE06 often makes so wide a gap too narrow, by a few tenths of an eV or, in the widest, by over 2 eV, so levels may lie further from one edge or both than is given, and one just inside the true gap may be missed."]}, "run_times": {"this_property": ["Our DFT code, r²SCAN single point (10 atoms, 100 k-points): 6 s on 4 vCPUs (AMD EPYC).", "Our DFT code, HSE06 single point with band energies (10 atoms, 4×4×4 k-mesh, bands at 1 k-point): 15 s on 16 vCPUs (AMD EPYC).", "Our DFT code, r²SCAN single point with band energies (10 atoms, 200 k-points, bands at 4 k-points): 8 s on 4 vCPUs (AMD EPYC).", "Our DFT code, r²SCAN DFPT Γ-point phonons, permittivity and Born charges with their ground state (10 atoms, 100 k-points, further k-points of its own for the field's response): 16 s on 16 vCPUs (AMD EPYC).", "pydefect, finite-size charge corrections, 12 runs: 2 to 4 s each on 4 vCPUs, summing to 29 s.", "Its runs, timed or not, include those on the perfect crystal, and the semilocal search for the defect's structures."]}}